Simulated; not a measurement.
{"formula": "CaCoBN", "space_group": "P4/nmm", "property": "optical response and colour of a metal", "method": {"name": "r²SCAN", "program": "dft", "known_error": "In our tests on 21 metals, its reflectance near 633 nm missed the measured one by 4 percentage points in the median, but by 19 to 28 in copper, TiN and AuAl₂, and in an earlier test by 38 in VN."}, "notes": ["The spectrum is that of independent particles, without local fields or spin–orbit coupling. The free electrons' damping isn't calculated, but taken as 0.1 eV. The transitions between bands are smeared by 0.1 eV, and their lifetimes, which would smooth peaks and dips, are left out.", "A reflectance is a flat surface's at normal incidence, and the colour is that of its mirror reflection in daylight. They and ε are means over polarisations. The film is free-standing and has that mean ε, and the sunlight is AM1.5G. The sphere is far smaller than the wavelength, and a value for a range is a mean over photon energy. The dip is the lowest clear local minimum from 390 to 750 nm, and its place is only rough.", "These are the figures of the magnetic order that is given, and can change much with that order. The plasma energy and colour can be far off if the moments are false.", "The lowest plasmon is taken as the first energy at which ε₁ rises through zero with an ε₂ under 2, or under 5 if that zero is sharp. The strongest peak of energy loss can lie far higher. Over 8 eV ε₁ often grazes zero, so the plasmon can be many eV wide, and another zero could have counted. Its energy hasn't been tested against measurement.", "The remaining notes are on the crystal's structure and ground state.", "r²SCAN can give a metal moments that are too large, or that the real one lacks, and can choose the wrong order.", "r²SCAN puts the magnetic metals Cr, Fe and Co too low in energy beside many of their compounds, so this crystal's energy above the hull may be too high."], "caution": "The crystal's structure or ground state is in some doubt; see the notes after the results.", "structure": {"origin_choice": 2, "cell": {"a": 3.46, "c": 7.863}, "sites": [["Ca", "2c", 0.25, 0.25, 0.3444], ["Co", "2a", 0.75, 0.25, 0], ["B", "2c", 0.25, 0.25, 0.8328], ["N", "2c", 0.25, 0.25, 0.6577]], "relaxed_in": "r²SCAN", "starting_structure": "a calculated one from the Alexandria database"}, "values": {"unscreened_plasma_energy_of_free_electrons_eV": 2.47, "least_unscreened_plasma_energy_over_polarisations_eV": 0.35, "polarisation_of_plasmon_and_onset": "across c", "lowest_plasmon_eV": 13.52, "interband_onset_eV": null, "reflectance_percent": {"450 nm": 36, "550 nm": 39, "633 nm": 36, "650 nm": 36}, "permittivity_at_633_nm": {"ε1": 5.1, "ε2": 9.1}, "dip_in_reflectance": {"wavelength_nm": 670, "reflectance_percent": 36}, "interband_ε2": {"0.5 eV": 51, "0.75 eV": 23, "1 eV": 10, "1.25 eV": 7.9, "1.5 eV": 7.9, "2 eV": 9.2, "3 eV": 8.3, "5 eV": 4.0}, "colour_CIELAB": {"L*": 68, "a*": -1, "b*": 2, "C*": 3}, "sunlight_absorbed_by_an_opaque_piece_percent": 56, "daylight_through_a_10_nm_film_percent": 43, "width_of_hyperbolic_range_eV": 0.39, "absorption_of_a_small_sphere_in_water_um2_per_um3": {"400 to 700 nm": 22, "700 to 1350 nm": 11}, "mean_interband_ε2_from_800_to_2500_nm": 17}, "ground_state": {"method": "r²SCAN", "program": "dft", "energy_above_hull_meV_per_atom": 47, "magnetic_order": "antiferromagnetic"}, "notes_on_the_results": {"notes": ["The free electrons' plasma energy is 2.47 eV (3.0 across c and 0.4 along c). The plasmon is given for light polarised across c, where the crystal conducts best. That polarisation's ε₁ first rises through zero at 0.38 eV, but with an ε₂ of 60 that is too damped to count as a plasmon. The lowest zero that is sharp, or has little loss, is the plasmon at 13.52 eV.", "Up to 8 eV, the mean ε₂ of the transitions between bands has local peaks of 52 at 0.5 eV and 4.9 at 7.1 eV. For light polarised across c, the ε₂ of the transitions between bands is already over 1 at 0.3 eV, the lowest energy that is looked at, so no onset is given. A clear window, in which it stays under 1 just above the plasmon, is looked for only where the plasmon lies under 5 eV.", "Between 0.5 and 5 eV, a small sphere of it in water absorbs with its most prominent peak at 3.12 eV, where its cross-section for each volume is 38 μm² per μm³ and ε is −0.29 + 4.8i for the polarisation that absorbs most. By 5 eV that cross-section has risen further, to 58. The sphere's plasmon needs ε₁ near −3.5 and a small ε₂.", "From 0.74 eV to 1.13 eV the crystal is hyperbolic: ε₁ is negative for one polarisation and positive for another, and in both larger in size than ε₂. The loss matters least at 0.88 eV, where ε is −23 + 17i across c and 17 + 11i along c. Its lower end is set by the negative ε₁, and just beyond it ε is −37 + 37i across c. Its upper end is set by the negative ε₁, and just beyond it ε is −8.6 + 8.8i across c.", "The remaining notes are on the crystal's structure and ground state.", "Without a U, r²SCAN may turn an insulating nitride with moments into a metal: in our tests HSE06 opened a gap of over 0.3 eV in 12 of 40 such metals."]}, "run_times": {"this_property": ["r²SCAN single point with independent-particle optics (16 atoms, 512 k-points, 128-point k-mesh for the optics, 173 bands, k·p interpolation between the k-points, spin-polarised): 61 s on 16 vCPUs (AMD EPYC)."]}}